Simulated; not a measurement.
{"material": "amorphous SiO₂/largely crystalline HfO₂ with an oxide layer of 75% Zr and 25% Ca", "family": "dipole layers between amorphous silica and largely crystalline hafnia", "design": {"dopant": "Zr", "codopant": "Ca", "share": 25}, "added_cations_1e14_per_cm2": {"Ca": 1.81, "Zr": 5.44}, "method": "Learned potentials made this structure. NEP89 quenched the two films, and PET-MAD relaxed them, and then, with every mass set to 25 u, melted the middle of the stack at 5000 K, held it at 3200 K for 4.5 ps, cooled it to 1400 K in 9 ps and then to 100 K, and relaxed it. r²SCAN at 500 eV (PAW, Γ point, dipole correction) then relaxed it for up to 12 steps, towards 0.12 eV/Å. Atoms tagged 0 stayed where the potentials put them, and those tagged 2 moved as one body. The undoped stacks' and crystalline oxides' values were calculated beforehand in the DFT code, with the same PAW files. A threshold shift is the vacuum step of a blank, which is the same stack with a layer of HfO₂, less this stack's.", "check_against_measurements": "This method missed its check: for six elements, differences between mean shifts were 0.32 V off, where 0.25 was allowed and predicting no change gives 0.44. That supports a large change's direction, and not its size. The other quantities are unchecked. No measured shift was compared for Ca. No measured shift was compared for Zr.", "limits": "There is no silicon channel, gate metal or fixed charge, and the layer was put at the interface by hand. The potentials have no explicit long-range electrostatics. PET-MAD's energies favour large dipoles more than r²SCAN's do, so it probably exaggerates differences between layers. The slab's free faces can set its gap. The melt's height is fixed by an assumed volume for each oxide, which the added thickness mostly repeats.", "note": "This is one small glass. Its step scatters from glass to glass by 0.6 to 1.2 V, depending on the layer, so only the mean of many is a prediction. A state's shares are as the DFT code divides it among the atoms, and another division would give other shares.", "zero_of_the_shifts": "The blank only adds HfO₂ to HfO₂, which should shift nothing, yet its vacuum step lies 0.26 ± 0.05 V from that of the stack with no layer, for an unknown cause. So the zero of these shifts is unsure by about that much, and those from the blank were mostly more negative than the measured ones.", "threshold_shift_of_all_cells_V": {"mean": -0.308, "standard_error": 0.065, "cells": 126, "mean_from_the_stack_with_no_layer": -0.053}, "r2SCAN": {"vacuum_step_hafnia_less_silica_eV": -0.687, "slab_gap_eV": 4.32, "highest_filled_state_shares": {"O": 0.94, "Si": 0.0, "Hf": 0.01, "Zr": 0.04, "Ca": 0.0}, "lowest_empty_state_shares": {"O": 0.4, "Si": 0.0, "Hf": 0.6, "Zr": 0.0, "Ca": 0.0}, "threshold_shift_V": -1.143, "largest_force_left_eV_per_angstrom": 0.115, "dopants": {"Ca": {"effective_coordination_number": 5.34, "oxygen_bond_angstrom": 2.341, "share_of_its_oxygens_on_Si": 0.83, "share_of_its_oxygens_on_Hf": 0.08}, "Zr": {"effective_coordination_number": 4.45, "oxygen_bond_angstrom": 2.043, "share_of_its_oxygens_on_Si": 0.46, "share_of_its_oxygens_on_Hf": 0.42}}, "Si_O_Si_bridges": 42, "oxygens_on_one_Si": 13, "O_O_bonds": 0}, "structure_from_the_learned_potentials": {"cell_angstrom": [10.5, 10.5, 29.0], "elements": "O O Si O O Si O O O O Si Si O Si O O Si Si Si O Si O O O Si Si O O O O Si Si O O O O Si O O O O O Si O Si Si O Si O O O O Si O O O O O O O O Si O Si Si Si O O Si O O O O O Hf O O O O O O Hf Hf Hf Hf O Hf Hf O O O O O O O Hf O Hf O O O O O O Hf O Hf Hf O O Hf O Hf O O O O O Hf Hf Hf O O Hf O O O Hf O O O Hf Hf O O Hf O O O O Hf Hf O O O O Zr O Zr O O O Zr Ca Zr Zr O Ca O O O Zr O O O O", "tags": "1001110011011110011100101001010001101000000101000011000101100111111101012112212121111221111122222121122112221122212211111111222211122122121122221111111111111111111111", "positions_angstrom": [[10.493, 6.09, 10.545], [4.109, 6.675, 7.341], [1.584, 4.051, 7.864], [7.288, 0.328, 12.221], [5.078, 6.774, 10.763], [1.589, 5.771, 10.509], [2.352, 7.379, 5.588], [8.678, 5.124, 7.481], [3.667, 1.739, 10.189], [8.786, 3.476, 9.574], [1.629, 8.667, 6.308], [9.424, 6.451, 11.71], [4.177, 9.382, 13.659], [1.756, 8.612, 9.497], [9.885, 10.3, 12.307], [1.655, 8.47, 7.934], [7.398, 9.168, 8.397], [3.108, 8.818, 14.753], [8.712, 0.742, 12.927], [6.659, 5.143, 11.24], [3.836, 0.393, 6.166], [2.869, 3.189, 7.396], [5.732, 1.33, 14.699], [0.127, 3.354, 7.7], [2.426, 5.686, 13.67], [7.943, 5.652, 6.117], [7.91, 9.407, 5.297], [0.352, 8.96, 10.226], [6.96, 10.434, 7.477], [2.323, 7.168, 10.013], [5.672, 6.67, 7.761], [6.789, 10.482, 5.856], [5.194, 10.15, 5.616], [2.983, 9.676, 9.774], [6.131, 6.699, 13.237], [5.534, 3.272, 6.522], [0.332, 9.06, 11.884], [0.074, 8.82, 5.82], [6.182, 8.06, 8.456], [6.534, 6.389, 6.429], [7.602, 4.289, 5.245], [2.514, 9.981, 5.914], [3.943, 3.288, 6.167], [5.411, 10.445, 10.081], [9.007, 8.393, 6.023], [6.501, 7.012, 11.716], [3.984, 0.674, 7.771], [2.973, 6.073, 6.335], [8.116, 2.613, 7.148], [3.692, 1.853, 5.412], [6.416, 10.157, 16.887], [1.747, 4.539, 9.458], [9.042, 3.619, 7.996], [3.614, 4.779, 5.512], [7.008, 1.477, 5.212], [4.256, 4.181, 10.482], [8.846, 6.849, 5.47], [2.228, 5.68, 12.012], [8.955, 2.308, 12.571], [8.65, 8.45, 7.621], [5.913, 5.393, 8.729], [4.013, 0.396, 9.379], [8.794, 0.59, 14.519], [6.681, 9.968, 10.986], [4.618, 2.7, 11.112], [5.381, 5.268, 10.241], [8.063, 7.171, 11.198], [6.232, 2.554, 10.87], [7.038, 2.917, 5.982], [7.815, 9.68, 9.863], [1.665, 5.462, 7.086], [4.295, 2.584, 12.659], [0.456, 5.949, 23.782], [1.398, 6.145, 19.651], [2.676, 4.256, 19.597], [8.096, 7.69, 21.773], [5.376, 0.695, 21.968], [6.463, 7.653, 17.913], [8.141, 2.438, 23.728], [9.014, 7.573, 18.195], [0.451, 2.449, 23.787], [5.009, 9.278, 18.089], [2.542, 7.802, 19.74], [10.364, 5.79, 18.315], [5.058, 5.939, 18.19], [0.449, 9.452, 23.788], [6.848, 4.19, 23.355], [7.686, 7.418, 19.657], [8.826, 0.205, 17.978], [1.614, 2.003, 19.174], [0.952, 5.341, 14.268], [3.768, 7.589, 18.171], [8.096, 4.188, 21.77], [8.141, 9.435, 23.733], [5.376, 4.195, 21.965], [1.598, 7.7, 23.359], [0.126, 0.697, 21.971], [3.155, 0.793, 19.67], [2.846, 7.706, 21.772], [9.368, 2.144, 20.049], [0.486, 2.307, 15.326], [8.096, 0.687, 21.775], [5.376, 7.698, 21.967], [9.75, 8.936, 15.801], [7.696, 0.631, 19.683], [0.124, 7.7, 21.972], [4.26, 2.445, 22.254], [6.847, 7.69, 23.358], [4.174, 8.989, 16.015], [6.686, 9.41, 19.586], [1.596, 0.7, 23.362], [8.146, 5.934, 23.728], [9.512, 2.444, 22.256], [6.779, 4.095, 14.33], [5.7, 2.443, 23.782], [2.892, 9.451, 23.732], [6.823, 2.376, 19.37], [1.578, 9.652, 19.512], [7.979, 3.956, 19.593], [0.142, 0.251, 15.424], [0.077, 0.504, 19.13], [3.387, 2.661, 15.832], [9.363, 9.702, 20.208], [8.049, 8.916, 16.92], [2.847, 4.198, 21.769], [2.897, 5.95, 23.723], [2.894, 2.453, 23.731], [9.514, 5.944, 22.256], [9.185, 5.905, 20.147], [1.232, 4.218, 17.97], [3.93, 2.565, 20.208], [9.51, 9.447, 22.259], [6.845, 0.69, 23.359], [7.139, 8.34, 15.199], [5.703, 5.943, 23.779], [4.264, 5.946, 22.25], [6.666, 5.603, 19.466], [0.126, 4.194, 21.971], [3.921, 5.96, 20.152], [0.844, 0.656, 17.224], [1.601, 4.197, 23.357], [4.259, 9.447, 22.258], [5.698, 9.443, 23.786], [2.847, 0.704, 21.776], [3.902, 4.339, 18.122], [1.821, 9.156, 12.322], [1.783, 2.585, 16.86], [8.969, 4.378, 17.974], [6.893, 6.032, 14.927], [4.076, 9.374, 20.115], [10.161, 7.656, 12.612], [8.955, 6.077, 15.199], [4.868, 3.162, 14.497], [9.518, 3.873, 14.386], [7.931, 3.526, 11.32], [0.143, 7.137, 15.089], [5.611, 5.612, 16.332], [3.739, 8.356, 11.738], [3.704, 4.871, 14.079], [2.561, 7.291, 14.284], [1.719, 9.612, 14.991], [5.772, 9.932, 14.908], [9.044, 5.042, 12.403], [4.04, 0.502, 17.992], [6.136, 8.664, 11.741], [0.767, 6.792, 16.84]]}, "structure_after_r2SCAN": {"cell_angstrom": [10.5, 10.5, 29.0], "elements": "O O Si O O Si O O O O Si Si O Si O O Si Si Si O Si O O O Si Si O O O O Si Si O O O O Si O O O O O Si O Si Si O Si O O O O Si O O O O O O O O Si O Si Si Si O O Si O O O O O Hf O O O O O O Hf Hf Hf Hf O Hf Hf O O O O O O O Hf O Hf O O O O O O Hf O Hf Hf O O Hf O Hf O O O O O Hf Hf Hf O O Hf O O O Hf O O O Hf Hf O O Hf O O O O Hf Hf O O O O Zr O Zr O O O Zr Ca Zr Zr O Ca O O O Zr O O O O", "tags": "1001110011011110011100101001010001101000000101000011000101100111111101012112212121111221111122222121122112221122212211111111222211122122121122221111111111111111111111", "positions_angstrom": [[10.524, 6.039, 10.514], [4.109, 6.675, 7.341], [1.584, 4.051, 7.864], [7.367, 0.345, 12.158], [5.166, 6.757, 10.805], [1.619, 5.724, 10.506], [2.352, 7.379, 5.588], [8.678, 5.124, 7.481], [3.694, 1.754, 10.122], [8.773, 3.448, 9.578], [1.629, 8.667, 6.308], [9.468, 6.348, 11.704], [4.14, 9.097, 13.724], [1.74, 8.567, 9.508], [9.956, 10.15, 12.429], [1.655, 8.47, 7.934], [7.398, 9.168, 8.397], [3.046, 8.512, 14.773], [8.764, 0.638, 12.953], [6.748, 5.085, 11.206], [3.836, 0.393, 6.166], [2.869, 3.189, 7.396], [5.697, 1.032, 14.693], [0.127, 3.354, 7.7], [2.426, 5.443, 13.648], [7.943, 5.652, 6.117], [7.91, 9.407, 5.297], [0.345, 8.88, 10.268], [6.96, 10.434, 7.477], [2.354, 7.134, 10.015], [5.672, 6.67, 7.761], [6.789, 10.482, 5.856], [5.194, 10.15, 5.616], [2.921, 9.695, 9.755], [6.223, 6.543, 13.258], [5.534, 3.272, 6.522], [0.379, 8.913, 11.934], [0.074, 8.82, 5.82], [6.182, 8.06, 8.456], [6.534, 6.389, 6.429], [7.602, 4.289, 5.245], [2.514, 9.981, 5.914], [3.943, 3.288, 6.167], [5.326, 10.317, 10.192], [9.007, 8.393, 6.023], [6.583, 6.952, 11.766], [3.984, 0.674, 7.771], [2.973, 6.073, 6.335], [8.116, 2.613, 7.148], [3.692, 1.853, 5.412], [6.307, 9.779, 16.981], [1.794, 4.506, 9.446], [9.042, 3.619, 7.996], [3.614, 4.779, 5.512], [7.008, 1.477, 5.212], [4.303, 4.185, 10.567], [8.846, 6.849, 5.47], [2.218, 5.539, 12.001], [9.08, 2.19, 12.589], [8.65, 8.45, 7.621], [5.913, 5.393, 8.729], [3.996, 0.376, 9.378], [8.74, 0.417, 14.54], [6.695, 9.927, 11.024], [4.635, 2.663, 11.11], [5.443, 5.244, 10.264], [8.126, 7.119, 11.207], [6.239, 2.504, 10.858], [7.038, 2.917, 5.982], [7.792, 9.67, 9.863], [1.665, 5.462, 7.086], [4.282, 2.371, 12.628], [0.307, 5.478, 23.808], [1.266, 5.684, 19.693], [2.583, 3.809, 19.627], [7.947, 7.219, 21.799], [5.227, 0.224, 21.994], [6.319, 7.208, 17.916], [7.991, 1.968, 23.754], [8.881, 7.104, 18.211], [0.302, 1.978, 23.813], [4.873, 8.828, 18.115], [2.434, 7.324, 19.749], [10.254, 5.336, 18.345], [4.963, 5.467, 18.13], [0.3, 8.981, 23.814], [6.699, 3.719, 23.381], [7.547, 6.938, 19.672], [8.721, -0.226, 18.009], [1.494, 1.543, 19.235], [0.963, 5.067, 14.256], [3.656, 7.112, 18.166], [7.947, 3.717, 21.796], [7.991, 8.964, 23.76], [5.226, 3.724, 21.991], [1.449, 7.229, 23.385], [-0.024, 0.226, 21.997], [3.028, 0.331, 19.708], [2.697, 7.235, 21.798], [9.233, 1.696, 20.086], [0.527, 1.953, 15.368], [7.947, 0.216, 21.801], [5.226, 7.227, 21.993], [9.657, 8.612, 15.843], [7.578, 0.172, 19.713], [-0.026, 7.229, 21.998], [4.111, 1.975, 22.28], [6.698, 7.22, 23.384], [4.08, 8.632, 16.058], [6.589, 8.933, 19.598], [1.447, 0.229, 23.388], [7.996, 5.463, 23.754], [9.362, 1.973, 22.282], [6.773, 3.839, 14.11], [5.55, 1.972, 23.808], [2.742, 8.98, 23.758], [6.706, 1.914, 19.379], [1.458, 9.182, 19.52], [7.87, 3.478, 19.608], [0.056, -0.074, 15.438], [-0.025, 0.056, 19.152], [3.36, 2.343, 15.766], [9.241, 9.26, 20.23], [7.966, 8.527, 16.998], [2.698, 3.727, 21.795], [2.748, 5.479, 23.749], [2.745, 1.982, 23.757], [9.364, 5.473, 22.282], [9.052, 5.438, 20.163], [1.144, 3.769, 17.991], [3.809, 2.101, 20.232], [9.36, 8.976, 22.286], [6.696, 0.219, 23.385], [7.072, 8.039, 15.262], [5.554, 5.473, 23.805], [4.114, 5.476, 22.276], [6.54, 5.126, 19.437], [-0.024, 3.724, 21.997], [3.798, 5.504, 20.162], [0.73, 0.262, 17.245], [1.452, 3.726, 23.383], [4.11, 8.976, 22.284], [5.549, 8.972, 23.812], [2.697, 0.233, 21.802], [3.794, 3.862, 18.128], [1.884, 8.979, 12.319], [1.822, 2.16, 16.905], [8.867, 3.929, 17.994], [6.902, 5.683, 14.902], [3.954, 8.904, 20.124], [10.216, 7.508, 12.647], [8.951, 5.769, 15.2], [4.85, 2.891, 14.485], [9.7, 3.615, 14.371], [7.955, 3.423, 11.37], [0.156, 6.859, 15.164], [5.635, 5.064, 16.308], [3.858, 8.467, 11.625], [3.716, 4.63, 14.034], [2.493, 6.998, 14.351], [1.626, 9.258, 15.011], [5.711, 9.63, 15.005], [9.095, 4.938, 12.387], [3.864, 0.055, 17.999], [6.254, 8.625, 11.858], [0.687, 6.411, 16.914]]}, "run_times": ["melt and quench of 2 cells with the learned potential PET-MAD, 64 runs (166 atoms): 1,982 to 6,646 s each on 4 vCPUs (AMD EPYC, Intel Xeon).", "r²SCAN relaxation, 126 runs (166 atoms): 110 to 870 s each on 16 vCPUs (AMD EPYC, Intel Xeon).", "HSE06 single point, 4 runs (166 atoms): 451 to 991 s each on 16 vCPUs (AMD EPYC, Intel Xeon)."]}